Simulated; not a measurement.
{"formula": "Bi2Mg4O9", "space_group": "P-3c1", "property": "point defect", "of": {"defect": "Bi on Mg's site", "site": ["Mg", "4d", "1/3", "2/3", 0.0166]}, "method": {"name": "r²SCAN supercell at one k-point, searched from several starting structures in PBEsol, relaxed in VASP, given its energies by single points in our DFT code, corrected for its size, and set against HSE06's band edges", "program": "VASP 6.6.1 for the supercells' structures, with our DFT code for their energies, our DFT code for the band edges and the permittivity, and pydefect 0.10.1 for the correction", "known_error": "This sort of defect wasn't checked systematically, but donors' levels deeper than 0.1 eV were 0.4 eV from measured ones on average, and anion vacancies' 0.6 eV; formation energies were 0.5 eV off for Schottky and Frenkel pairs, nearly all in halides, and a like calculation of neutral oxygen vacancies was 0.8 eV off. All those tests but the oxygen vacancies' had VASP's energies for the supercells, and not our DFT code's. The cells weren't relaxed again in our DFT code, which would usually change the energies only slightly. A capture's relaxation and emission peak are more sensitive to that."}, "notes": ["Charges from +3 to +1 were calculated, in a supercell of 120 atoms whose images lie 10.6 Å apart. There, at one mean-value k-point, away from Γ, VASP relaxed twelve defect structures with PBEsol, and then, with r²SCAN, the best at each charge that the defect held. A relaxation stops, often at its first step in the second functional, once it is predicted to gain under 4 meV more in the first or 8 meV in the second, and that gain is counted. One that runs out of steps may have up to 50 meV left. The size correction (after Kumagai and Oba) uses a static permittivity of 9.8 to 13.7 by axis. Of two sites it is on the one that is lowest at a charge of +3, by 0.42 eV in PBEsol. Its other charges were started only there, and on another site its levels may differ.", "The remaining notes are on the crystal's structure and ground state.", "The gap in r²SCAN is typically 20 to 30% too narrow, by our tests."], "caution": "Some of these results are doubtful; see the notes after them.", "structure": {"cell": {"a": 5.287, "c": 14.23}, "sites": [["Bi", "4c", 0, 0, 0.1406], ["Mg", "4d", "1/3", "2/3", 0.0166], ["Mg", "4d", "1/3", "2/3", 0.3124], ["O", "6f", 0.2966, 0, 0.25], ["O", "12g", 0.0298, 0.3704, 0.9163]], "relaxed_in": "r²SCAN", "starting_structure": "a calculated one from the Alexandria database"}, "values": {"host_band_gap_eV": 2.85, "stable_charges": [3, 2, 1, 0], "further_charges_may_be_stable": true, "transition_levels": [{"charges": "+3/+2", "above_valence_band_eV": 1.72, "below_conduction_band_eV": 1.13}, {"charges": "+2/+1", "above_valence_band_eV": 1.85, "below_conduction_band_eV": 1.0}, {"charges": "+1/0", "above_valence_band_eV": null, "below_conduction_band_eV": null}], "formation_energy_with_fermi_level_at_valence_band_top_eV": {"+3": -4.45, "+2": -2.73, "+1": -0.89, "0": null}, "formation_energy_with_fermi_level_in_mid_gap_eV": -0.18, "growth_for_these_energies": {"chemical_potentials_from_elements_at_0_K_eV": {"Bi": -3.09, "Mg": -5.83}, "in_equilibrium_with": ["solid MgO from the Materials Project", "solid Bi₄O₇ from the Materials Project"]}, "unpaired_electrons": {"+3": 0, "+2": 1, "+1": 0}, "capture_of_a_carrier": {"charge_before": 2, "captures": "hole", "zero_phonon_line_eV": 1.72, "relaxation_energy_eV": 0.68, "mean_phonon_energy_meV": 62, "huang_rhys_factor": 11.0, "classical_barrier_to_nonradiative_capture_eV": 0.39, "emission_peak_if_radiative_eV": 1.03, "emission_width_at_300_K_eV": 0.53}}, "ground_state": {"method": "r²SCAN", "program": "our DFT code", "energy_above_hull_meV_per_atom": 0, "magnetic_order": "none"}, "notes_on_the_results": {"notes": ["Aligned by the mean electrostatic potential, HSE06's valence-band top lies 0.82 eV below r²SCAN's, and its conduction-band bottom 0.22 eV above r²SCAN's, whose gap is 1.81 eV with the supercell's settings. These values leave out spin–orbit coupling, which widens the ground state's gap by 0.04 eV. Unless it is said below, a deep level stays put while those edges move, so its depth changes by that edge's shift.", "The formation energies and levels are from single points in our DFT code with r²SCAN, at the same k-point, on the structures that VASP relaxed: the perfect cell's and the defect's at charges of +3, +2 and +1. The elements' energies are our DFT code's too, as the chemical potentials are. The structures, the spins, the orbitals that decide which states count, the band masses and the relaxation that follows a capture are VASP's. So are r²SCAN's own gap and band edges above, and the energy by which the perfect crystal traps a carrier, which therefore compares only roughly with the energies here.", "At a charge of +3, it has 6 O at 2.09 to 2.13 Å, where Mg had 6 O at 2.06 to 2.13 Å. At a charge of +2, with one unpaired electron and 80% of the atoms' spin on six O and one Bi, it has 6 O at 2.18 to 2.22 Å, where Mg had 6 O at 2.06 to 2.13 Å. At a charge of +1, it has 6 O at 2.24 to 2.30 Å, where Mg had 6 O at 2.06 to 2.13 Å.", "By these energies the crystal can't form from O₂ at 1000 K and 1 bar (−1.10 eV for O), so the growth that needs the least of that gas is taken, whether or not it is the best.", "At a charge of +2 the defect can capture a hole from the valence-band top, which frees 1.72 eV. The atoms then move, by 1.8 amu^½ Å in mass-weighted distance, and give 0.68 eV to phonons, so the emission peaks at 1.03 eV. Of that relaxation, 0.20 eV is the correction for the cell's size, mostly for the ions' polarisation beyond it. The motion and its forces are only those within the cell. By the forces that set off that motion, the phonons' mean energy is 62 meV, and so the Huang–Rhys factor is 11. That makes the band 0.49 eV wide at half its height in the cold, and 0.53 eV at 300 K. The two states' parabolas cross 0.39 eV up, which is the classical barrier to capture without light. Any error in HSE06's gap passes into these energies. Stiff modes rule the phonons' mean energy, so the Huang–Rhys factor is a lower bound. The hole is taken from its band's edge, though by this method it first traps itself in this crystal, by 0.44 eV, which would lower the zero-phonon line by as much. In our tests in GaN, this method's emission peaks were 0.15 to 0.9 eV too low.", "No run was made at a charge of 0, so a deeper state there isn't ruled out. No run was made at a negative charge, since the search stops where PBEsol shows no level of the defect's own for more electrons, so such a state isn't ruled out. No search was made for a distortion that traps its electron on the host's atoms, and one so light is taken to stay free.", "With the Fermi level near enough to the valence-band top its energy is below zero, so it would form until it had pushed the Fermi level back.", "The size correction reaches 1.8 eV, so the energy at a charge of +3 is less sure. The charge +2 is stable by only 0.07 eV, which is within this method's error, so it may not be stable at all. Only the nearest neighbours are listed, so longer bonds may be left out. In such a compound of Bi, HSE06's gap may be too wide as well as too narrow, and the levels' depths err with it. The edges' error also passes into the formation energies of charged states, and of those with a shallow or localised carrier.", "At some charges this defect may be lower with a carrier that traps itself beside it, since such a trap wasn't sought at every charge. So the values that this is likeliest to change aren't given, and the others are for the structures that were found."]}, "run_times": {"this_property": ["Our DFT code, HSE06 single point with band energies (30 atoms, 36 k-points, bands at 1 k-point): 78 s on 16 vCPUs (AMD EPYC).", "Our DFT code, r²SCAN single point with band energies (30 atoms, 72 k-points, bands at 4 k-points): 20 s on 4 vCPUs (AMD EPYC).", "Our DFT code, r²SCAN DFPT Γ-point phonons, permittivity and Born charges with their ground state (30 atoms, 50 k-points, further k-points of its own for the field's response): 2.0 min on 16 vCPUs (AMD EPYC).", "pydefect, finite-size charge corrections, 17 runs: 2 to 5 s each on 4 vCPUs, summing to 42 s.", "Our DFT code, r²SCAN single point, 4 runs (120 atoms, 1 k-point): from 57 s to 2.8 min (spin-polarised, charged cell) on 4 vCPUs (Intel Xeon), summing to 7.3 min.", "Its runs, timed or not, include those on the perfect crystal, and any on an element, but not those behind its hull of competing phases."]}}